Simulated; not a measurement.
{"formula": "ScSnNbO6", "space_group": "P4_2nm", "property": "band gap", "method": {"name": "HSE06, without phonons or spin–orbit coupling, but for the values that name the coupling", "program": "dft", "known_error": "In our tests on 25 oxides of early transition metals to which it gave 2 to 4 eV, HSE06 missed the measured gap, mostly an edge of absorption, by 0.4 eV on average, and was usually too wide."}, "notes": ["The change that spin–orbit coupling makes to the gap is from HSE06 made self-consistent with it."], "values": {"band_gap_eV": 3.75, "gap_type": "direct", "valence_top_at": "Γ", "conduction_bottom_at": "Γ", "least_direct_gap_eV": 3.75, "band_gap_with_spin_orbit_eV": 3.75, "least_direct_gap_with_spin_orbit_eV": 3.75}, "structure": {"cell": {"a": 4.772, "c": 9.456}, "sites": [["Sc", "2a", 0, 0, 0], ["Sn", "2a", 0, 0, 0.3318], ["Nb", "2a", 0, 0, 0.668], ["O", "4c", 0.1896, 0.1896, 0.5033], ["O", "4c", 0.1944, 0.1944, 0.8227], ["O", "4c", 0.2032, 0.2032, 0.1692]], "relaxed_in": "r²SCAN", "starting_structure": "a calculated one from the Alexandria database"}, "ground_state": {"method": "r²SCAN", "program": "dft", "energy_above_hull_meV_per_atom": 47, "band_gap_eV": 2.67, "band_gap_with_spin_orbit_eV": 2.68, "magnetic_order": "none"}, "run_times": {"this_property": ["HSE06 single point with band energies (18 atoms, 75 k-points, bands at 3 k-points): 75 s on 16 vCPUs (AMD EPYC).", "HSE06 single point (18 atoms, 18 k-points): 16 s on 16 vCPUs (AMD EPYC).", "HSE06+SOC single point (18 atoms, 18 k-points): 57 s on 16 vCPUs (AMD EPYC).", "Together these used 39 vCPU-minutes."]}}